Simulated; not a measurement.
{"formula": "VRhIrZn", "space_group": "F-43m", "property": "relaxed structure and formation energy", "method": {"name": "r²SCAN", "program": "dft", "known_error": "On magnetic metals in our tests, it missed measured formation enthalpies by 0.08 eV per atom and volumes by 2% on average. Its competing phases and elements may have used any of our builds. Put on one zero, their energies agreed within 0.13 meV per atom in nine of ten, but about one magnetic run in fifty ended in another state."}, "notes": ["A learned potential took the relaxation's first steps, and DFT finished it. No distortion of lower symmetry was looked for, except any that an order of spins or orbitals brings, so the crystal may be unstable against one.", "The values with spin–orbit coupling rest on a further run, with no atom moved and the spins started along c. All the others leave it out.", "The hull is built from a list of measured and predicted phases of these elements, in the same method. Most of those were relaxed by a learned potential and then loosely by DFT, which in a few left the potential's cell as it was.", "In our tests the cohesive energies of 22 transition metals missed by 0.4 eV per atom on average, and a compound carries its elements' errors in proportion.", "The states at the Fermi level are averaged over about 0.1 eV.", "The formation energy is relative to bcc V, fcc Rh, fcc Ir and hcp Zn.", "Our list of phases has no other structure of this formula, so none was compared.", "r²SCAN can give a metal moments that are too large, or that the real one lacks, and can choose the wrong order."], "structure": {"cell": {"a": 6.003}, "sites": [["V", "4a", 0, 0, 0], ["Rh", "4c", 0.25, 0.25, 0.25], ["Ir", "4d", 0.75, 0.75, 0.75], ["Zn", "4b", 0.5, 0.5, 0.5]], "relaxed_in": "r²SCAN", "before_relaxation": {"source": "a calculated one from the Alexandria database", "space_group": "F-43m", "cell": {"a": 6.058}, "sites": [["V", "4a", 0, 0, 0], ["Rh", "4c", 0.25, 0.25, 0.25], ["Ir", "4d", 0.75, 0.75, 0.75], ["Zn", "4b", 0.5, 0.5, 0.5]]}}, "values": {"formation_energy_eV_per_atom": -0.464, "energy_above_hull_meV_per_atom": 78, "cohesive_energy_eV_per_atom": 5.14, "band_gap_eV": 0.0, "states_at_fermi_level_per_eV_per_atom": 0.85, "unenhanced_sommerfeld_coefficient_mJ_per_K2_per_mol_of_atoms": 1.99, "density_g_per_cm3": 12.63, "volume_Å3_per_atom": 13.52, "magnetic_order": "ferromagnetic", "kind_of_order_is_decided_in_this_method": true, "net_moment_μB_per_formula_unit": 1.01, "formation_energy_with_spin_orbit_eV_per_atom": -0.457, "band_gap_with_spin_orbit_eV": 0.0, "states_at_fermi_level_with_spin_orbit_per_eV_per_atom": 0.87, "dimensions_of_bonding": 3, "is_polar": false, "nearest_neighbours_Å": {"Rh–Zn": 2.6, "V–Ir": 2.6, "V–Rh": 2.6}, "neighbours": {"V": "4 Rh at 2.60 Å, 4 Ir at 2.60 Å and 6 Zn at 3.00 Å", "Rh": "4 V at 2.60 Å, 4 Zn at 2.60 Å and 6 Ir at 3.00 Å", "Ir": "4 V at 2.60 Å, 4 Zn at 2.60 Å and 6 Rh at 3.00 Å", "Zn": "4 Rh at 2.60 Å, 4 Ir at 2.60 Å and 6 V at 3.00 Å"}, "lowest_mixture_of_other_formulas": [{"formula": "VRh6Zn5", "space_group": "Cmmm", "share_of_atoms": 0.429, "formation_energy_eV_per_atom": -0.51, "structure_is_from": "Alexandria"}, {"formula": "VIr", "space_group": "Cmmm", "share_of_atoms": 0.393, "formation_energy_eV_per_atom": -0.605, "structure_is_from": "the Materials Project"}, {"formula": "RhZn2", "space_group": "Cmcm", "share_of_atoms": 0.107, "formation_energy_eV_per_atom": -0.428, "structure_is_from": "Alexandria"}, {"formula": "VIr3", "space_group": "P6_3/mmc", "share_of_atoms": 0.071, "formation_energy_eV_per_atom": -0.554, "structure_is_from": "the Materials Project"}], "energy_above_that_mixture_meV_per_atom": 78}, "notes_on_the_results": {"notes": ["The VIr₃ in the mixture lies 19 meV per atom below a measured form, which is in space group Pm-3m (COD 1538096)."]}, "run_times": {"relaxation_and_ground_state": ["The learned potential PET-OMat, first guess at the structure, which DFT may not use (4 atoms): 8 s on 4 vCPUs (Intel Xeon).", "r²SCAN single point, 11 runs: from 6 s (4 atoms, 9×9×9 k-mesh, light settings) to 62 s (16 atoms, 6×6×6 k-mesh, spin-polarised, light settings) on 4 vCPUs (Intel Xeon), summing to 5.2 min.", "r²SCAN single point, 3 runs (spin-polarised): from 22 s (8 atoms, 2,048 k-points) to 57 s (16 atoms, 1,024 k-points) on 16 vCPUs, summing to 2.2 min.", "r²SCAN relaxation (4 atoms, 9×9×9 k-mesh, spin-polarised, 5 steps): 16 s on 4 vCPUs (Intel Xeon).", "r²SCAN relaxation, 4 runs (spin-polarised): from 12 s (8 atoms, 392 k-points, 4 steps) to 3.9 min (16 atoms, 1,024 k-points, 6 steps) on 16 vCPUs (Intel Xeon), summing to 6.4 min.", "r²SCAN single point with band energies (4 atoms, 16×16×16 k-mesh, bands at 145 k-points, spin-polarised): 36 s on 4 vCPUs (Intel Xeon).", "r²SCAN single point with density of states (4 atoms, 14×14×14 k-mesh, spin-polarised): 28 s on 4 vCPUs (Intel Xeon).", "r²SCAN+SOC single point with density of states (4 atoms, 14×14×14 k-mesh): 71 s on 16 vCPUs (Intel Xeon).", "Together these used 3.1 vCPU-hours."]}}